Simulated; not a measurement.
{"formula": "Fe2IrB", "space_group": "Cmcm", "property": "relaxed structure and formation energy", "method": {"name": "r²SCAN", "program": "dft", "known_error": "On magnetic metals in our tests, it missed measured formation enthalpies by 0.08 eV per atom and volumes by 2% on average. Its competing phases and elements may have used any of our builds. Put on one zero, their energies agreed within 0.13 meV per atom in nine of ten, but about one magnetic run in fifty ended in another state."}, "notes": ["A learned potential took the relaxation's first steps, and DFT finished it. No distortion of lower symmetry was looked for, except any that an order of spins or orbitals brings, so the crystal may be unstable against one.", "The values with spin–orbit coupling rest on a further run, with no atom moved and the spins started along c. All the others leave it out.", "The hull is built from a list of measured and predicted phases of these elements, in the same method. Most of those were relaxed by a learned potential and then loosely by DFT, which in a few left the potential's cell as it was.", "In our tests the cohesive energies of 22 transition metals missed by 0.4 eV per atom on average, and a compound carries its elements' errors in proportion.", "The states at the Fermi level are averaged over about 0.1 eV.", "The formation energy is relative to ferromagnetic bcc Fe, fcc Ir and α-rhombohedral B.", "Our list of phases has no other structure of this formula, so none was compared.", "r²SCAN puts the magnetic metals Cr, Fe and Co too low in energy beside many of their compounds, so one that has been made can seem unstable, most of all where that element is among its competing phases. In our tests, the formation energies of CoSb, Co₂P, Zr₂Co, HfCo₂, FeGe, FeSi and Cr₃Si lay about 0.1 to 0.2 eV per atom above measured ones, but those of Pt's alloys with Cr or Fe (CrPt₃, FePt, FePt₃ and Fe₃Pt) lay about as far below.", "r²SCAN can give a metal moments that are too large, or that the real one lacks, and can choose the wrong order."], "structure": {"cell": {"a": 2.843, "b": 8.631, "c": 7.011}, "sites": [["Fe", "8f", 0, 0.1435, 0.0608], ["Ir", "4c", 0, 0.4317, 0.25], ["B", "4c", 0, 0.7418, 0.25]], "relaxed_in": "r²SCAN", "before_relaxation": {"source": "a calculated one from the Alexandria database", "space_group": "Cmcm", "cell": {"a": 2.854, "b": 8.561, "c": 7.034}, "sites": [["Fe", "8f", 0, 0.1408, 0.0608], ["Ir", "4c", 0, 0.427, 0.25], ["B", "4c", 0, 0.7333, 0.25]]}}, "values": {"formation_energy_eV_per_atom": -0.184, "energy_above_hull_meV_per_atom": 50, "cohesive_energy_eV_per_atom": 5.85, "band_gap_eV": 0.0, "states_at_fermi_level_per_eV_per_atom": 0.45, "unenhanced_sommerfeld_coefficient_mJ_per_K2_per_mol_of_atoms": 1.06, "density_g_per_cm3": 12.15, "volume_Å3_per_atom": 10.75, "magnetic_order": "ferromagnetic", "kind_of_order_is_decided_in_this_method": true, "net_moment_μB_per_formula_unit": 5.61, "formation_energy_with_spin_orbit_eV_per_atom": -0.181, "band_gap_with_spin_orbit_eV": 0.0, "states_at_fermi_level_with_spin_orbit_per_eV_per_atom": 0.47, "dimensions_of_bonding": 3, "is_polar": false, "nearest_neighbours_Å": {"Fe–B": 2.12, "Ir–B": 2.17}, "neighbours": {"Fe": "3 B (2 at 2.12 and 1 at 2.39 Å, the nearest two 84° apart), 6 Fe at 2.48 to 2.84 Å and 5 Ir (2 at 2.67, 2 at 2.68 and 1 at 2.82 Å)", "Ir": "3 B (2 at 2.17 and 1 at 2.68 Å, the nearest two 82° apart), 10 Fe (4 at 2.67, 4 at 2.68 and 2 at 2.82 Å) and 2 Ir at 2.84 Å", "B": "6 Fe (4 at 2.12 and 2 at 2.39 Å) and 3 Ir (2 at 2.17 and 1 at 2.68 Å)"}, "lowest_mixture_of_other_formulas": [{"formula": "Fe3B2", "space_group": "P4/mbm", "share_of_atoms": 0.515, "formation_energy_eV_per_atom": -0.254, "structure_is_from": "OQMD"}, {"formula": "FeIr", "space_group": "Pm-3m", "share_of_atoms": 0.382, "formation_energy_eV_per_atom": -0.2, "structure_is_by_analogy": true}, {"formula": "Ir4B3", "space_group": "Fmm2", "share_of_atoms": 0.103, "formation_energy_eV_per_atom": -0.26, "structure_is_from": "our own calculations"}], "energy_above_that_mixture_meV_per_atom": 50}, "run_times": {"relaxation_and_ground_state": ["The learned potential PET-OMat, first guess at the structure, which DFT may not use (8 atoms): 8 s on 4 vCPUs (AMD EPYC).", "r²SCAN single point, 7 runs: from 9 s (8 atoms, 120 k-points, spin-polarised) to 26 s (8 atoms, 576 k-points, spin-polarised, light settings) on 4 vCPUs (AMD EPYC), summing to 2.1 min.", "r²SCAN single point, 12 runs (spin-polarised): from 6 s (16 atoms, 288 k-points, light settings) to 20 s (32 atoms, 144 k-points, light settings) on 16 vCPUs (AMD EPYC), summing to 2.3 min.", "r²SCAN relaxation, 5 runs (spin-polarised): from 14 s (8 atoms, 432 k-points, 7 steps) to 22 s (16 atoms, 216 k-points, 8 steps) on 16 vCPUs (AMD EPYC), summing to 90 s.", "r²SCAN single point with band energies (8 atoms, 960 k-points, bands at 396 k-points, spin-polarised): 17 s on 16 vCPUs (AMD EPYC).", "r²SCAN single point with density of states (8 atoms, 192 k-points, 1,536-point k-mesh for the density of states, spin-polarised): 11 s on 16 vCPUs (AMD EPYC).", "r²SCAN+SOC single point with density of states (8 atoms, 192 k-points, 1,536-point k-mesh for the density of states): 20 s on 16 vCPUs (AMD EPYC).", "Together these used 82 vCPU-minutes."]}}